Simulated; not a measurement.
{"formula": "Cs2MnPu2Se6", "space_group": "C2/m", "property": "orbital make-up of the electronic states", "method": {"name": "r²SCAN+rVV10, with Löwdin's projections of the states", "program": "our DFT code", "known_error": "In our tests on 61 crystals, our DFT code and VASP agreed within 0.05 eV on a centre and 1 point on a share nine times in ten, but another choice of orbitals often changes a share by 10 to 60% of itself, and typically moves a centre by 0.1 eV, or by 0.3 for an early metal's d and 0.7 for a metal's p."}, "notes": ["Our DFT code projects the states on free atoms' orbitals, made orthogonal by Löwdin's method, and our own script averages over energy, so counts and shares are approximate.", "A shell's centre is the mean energy of the middle 80% of its filled states, over all its element's atoms, and its marks are the means around their 10% and 90% points. Its count includes its share of the bonds, so a formally empty shell has one too.", "Energies are from the valence-band top, and states are counted down to −12 eV, or −17 for Cs 5p, Pu 6d and Se 4p. A shell may have gaps between its marks, so its centre is a mean and needn't be a level. Weight in a distant band can pull a mark far out, and the centre too.", "In reality the 5f states of Pu are much changed by spin–orbit coupling and by correlation, which are left out, so their figures are only a rough guide.", "The shares of the highest filled and the lowest empty state are means over any states that are degenerate with them. Those within 0.3 eV can differ, since a flatter band nearby can outweigh that state.", "The rest of the states lies in shells that aren't named, such as most elements' outer s, or in no orbital, as between the atoms. Most metals' empty p shells aren't projected on, so their neighbours' counts and shares take in part of that weight.", "The empty d shell of Cs isn't projected on, so the other atoms' shares take in part of that weight.", "The d shell of Pu is wide enough to take in part of the neighbours' states, so its weight in the filled states can be too high.", "These states are calculated without spin–orbit coupling, which would split Cs 5p and Se 4p.", "The remaining notes are on the crystal's structure and ground state.", "A partly filled 5f shell has several states in r²SCAN, and a calculation can end in one that is up to 0.1 eV per atom above the lowest, with another gap and another ranking of the magnetic orders.", "r²SCAN puts the filled 5f levels of plutonium too high and the empty ones too low, so the real gap may be much wider than r²SCAN's.", "r²SCAN+rVV10 can choose the wrong magnetic order, or give one to a crystal that really has none."], "caution": "The crystal's structure or ground state is in some doubt; see the notes after the results.", "values": {"filled_shells": {"Cs 5p": {"electrons_per_atom": 6.0, "centre_eV": -8.76, "lower_mark_eV": -9.2, "upper_mark_eV": -8.5}, "Mn 3d": {"electrons_per_atom": 5.3, "centre_eV": -3.0, "lower_mark_eV": -3.7, "upper_mark_eV": -1.2}, "Pu 6d": {"electrons_per_atom": 2.3, "centre_eV": null, "lower_mark_eV": null, "upper_mark_eV": -1.4}, "Pu 5f": {"electrons_per_atom": 5.1, "centre_eV": -1.44, "lower_mark_eV": -2.2, "upper_mark_eV": -0.5}, "Se 4p": {"electrons_per_atom": 4.6, "centre_eV": -2.13, "lower_mark_eV": -3.5, "upper_mark_eV": -0.9}}, "shares_within_0.3_eV_of_the_valence_band_top_percent": {"Se 4p": 48, "Pu 5f": 30, "Mn 3d": 15, "Pu 6d": 5, "the rest": 3}, "shares_within_0.3_eV_of_the_conduction_band_bottom_percent": {"Pu 5f": 79, "Se 4p": 15, "Pu 6d": 2, "Mn 3d": 2, "the rest": 2}, "shares_of_the_highest_filled_state_percent": {"Se 4p": 49, "Pu 5f": 31, "Mn 3d": 14, "Pu 6d": 4, "the rest": 2}, "shares_of_the_lowest_empty_state_percent": {"Pu 5f": 89, "Se 4p": 5, "Pu 6d": 3, "Mn 3d": 1, "the rest": 1}, "other_spins_edge_below_the_valence_band_top_eV": 0.79, "other_spins_edge_above_the_conduction_band_bottom_eV": 1.53, "top_and_bottom_have_opposite_spins": false}, "structure": {"cell": {"a": 7.076, "b": 12.171, "c": 8.784, "beta": 105.65}, "sites": [["Cs", "4g", 0, 0.1674, 0], ["Mn", "2c", 0, 0, 0.5], ["Pu", "4h", 0, 0.3328, 0.5], ["Se", "4i", 0.2609, 0, 0.3224], ["Se", "8j", 0.2229, 0.1607, 0.6801]], "relaxed_in": "r²SCAN+rVV10", "starting_structure": "a calculated one from the Alexandria database"}, "ground_state": {"method": "r²SCAN+rVV10", "program": "our DFT code", "energy_above_hull_meV_per_atom": 69, "magnetic_order": "ferromagnetic", "kind_of_order_is_decided_in_this_method": false}, "notes_on_the_results": {"notes": ["Part of Pu 6d lies far down, among the s bands, which pull its lower mark down to −12.3 eV, and can pull its centre too, which comes out at −4.34 eV, so neither is given as a value.", "The highest energy at which Cs 5p holds most of the states is −8.45 eV, and the next band begins 4.10 eV above that.", "The remaining notes are on the crystal's structure and ground state.", "The ground state's moments on plutonium are the spins alone, without the orbital moments that spin–orbit coupling brings. The real moments on plutonium, and their order, may be quite different, or they may vanish.", "The magnetic order is undecided, since the lowest states are too close to rank with confidence.", "A distortion to a lower symmetry shifts atoms by up to 0.02 Å, which is averaged out in the structure that is given."]}, "run_times": {"this_property": ["Our DFT code, r²SCAN+rVV10 single point with density of states (44 atoms, 32 k-points, 768-point k-mesh for the density of states, spin-polarised): 1.8 h on 16 vCPUs (Intel Xeon)."]}}